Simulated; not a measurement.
{"formula": "Sr2CoZnN", "space_group": "P4/mmm", "property": "magnetic ordering temperature, exchange couplings and magnons", "method": {"name": "r²SCAN linear response, with a classical Monte Carlo", "program": "The DFT code and UppASD 6.0.2"}, "notes": ["The spins are turned slightly, with all the electrons free to relax, and the energy is mapped on E = −Σ J e·e over pairs of unit vectors, so a positive J favours parallel spins.", "The Curie–Weiss temperature is much rougher than an ordering temperature, and can have the wrong sign where couplings compete.", "A coupling's neighbours are the number of such pairs that an atom of its first site has, on average.", "The remaining notes are on the crystal's structure and ground state.", "r²SCAN can give a metal moments that are too large, or that the real one lacks, and can choose the wrong order.", "r²SCAN puts the magnetic metals Cr, Fe and Co too low in energy beside many of their compounds, so this crystal's energy above the hull may be too high."], "caution": "Some of these results are doubtful; see the notes after them.", "values": {"neel_temperature_K": 460, "mean_field_temperature_K": 859, "curie_weiss_temperature_K": -807, "model_keeps_the_order": true, "magnon_bandwidth_meV": 579, "fastest_magnon_speed_km_per_s": 340, "mean_spins_with_what_they_induce_μB": {"Co": 0.96}, "chief_couplings": [{"pair": "Co–Co", "distance_Å": 3.57, "neighbours": 2, "spins": "opposed", "J_meV": -87.1}, {"pair": "Co–Co", "distance_Å": 5.44, "neighbours": 4, "spins": "parallel", "J_meV": 1.0}, {"pair": "Co–Co", "distance_Å": 6.51, "neighbours": 8, "spins": "opposed", "J_meV": -1.8}, {"pair": "Co–Co", "distance_Å": 7.14, "neighbours": 2, "spins": "parallel", "J_meV": 7.7}, {"pair": "Co–Co", "distance_Å": 7.7, "neighbours": 4, "spins": "parallel", "J_meV": -4.8}, {"pair": "Co–Co", "distance_Å": 8.49, "neighbours": 8, "spins": "opposed", "J_meV": -2.0}]}, "structure": {"cell": {"a": 5.444, "c": 3.571}, "sites": [["Sr", "2e", 0, 0.5, 0.5], ["Co", "1a", 0, 0, 0], ["Zn", "1c", 0.5, 0.5, 0], ["N", "1b", 0, 0, 0.5]], "relaxed_in": "r²SCAN", "starting_structure": "a calculated one from the Alexandria database"}, "ground_state": {"method": "r²SCAN", "program": "dft", "energy_above_hull_meV_per_atom": 89, "magnetic_order": "antiferromagnetic"}, "notes_on_the_results": {"notes": ["In this calculation it is a metal. The moment on Zn (0.19 μB) counts as induced, and not as a spin. Induced moments are by Hirshfeld's partitioning.", "All of one atom's couplings add up to: Co +222 meV. In such a sum each counts as positive where it favours this order. The model fades them out between 12 and 24 Å, and each sum is of the faded ones, though the chief couplings are given whole. In the model, parallel spins lie 215 meV per spin above this order, with the structure held.", "In the model this order is stable against every small turn, so no spiral, canting or other order lies lower.", "Moments this small change their size as they turn, which the model leaves out, so the temperatures may be wrong by a factor of two or more.", "The magnons are from linear spin-wave theory without anisotropy. The long waves' speed in the slowest direction couldn't be settled. The higher magnons would be broadened by the electrons' spin flips. The model holds these small moments at a fixed size, so its magnons may be far off.", "The response is on a k-mesh of 567 points, with a smearing of 0.1 eV.", "A metal's distant couplings converge slowly. In our test on 142 metals of up to 16 atoms, by the force theorem, a k-mesh 1.5 times as fine, with the couplings faded out by 36 Å, changed the mean-field temperature by a median 1%. It changed those stiffnesses and magnon speeds that we would give as values by a median 3%, and one in ten by over 14%, and it reversed the order's stability against small turns in 9 of the metals."]}, "run_times": {"this_property": ["r²SCAN single point (10 atoms, 64 k-points, spin-polarised, light settings): 9 s on 4 vCPUs (AMD EPYC).", "r²SCAN single point with exchange couplings (10 atoms, 567 k-points, spin-polarised): 10 min on 8 vCPUs (Intel Xeon).", "UppASD, classical Heisenberg Monte Carlo temperature scan with the model's ground state and spin waves (2 spins and 528 couplings per cell, supercells of some thousands of spins): 4.5 min on 2 vCPUs (AMD EPYC).", "Together these used 90 vCPU-minutes."]}}